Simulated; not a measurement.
{"formula": "YbSe", "space_group": "Fm-3m", "property": "relaxed structure and ground state", "method": {"name": "rVV10", "program": "VASP 6.6.1", "in_general": "The crystal is relaxed with density functional theory in VASP, a plane-wave PAW code, using rVV10, a nonlocal van der Waals functional, with spin. DFT starts from a learned potential's guess (PET-MAD or PET-OMat) where that lies near the starting structure, and from the starting structure too where the guess goes far. A few collinear magnetic orders are tried wherever a moment survives, and the relaxation keeps the starting symmetry unless such an order lowers it. All this is at 0 K, for perfectly ordered crystals, without zero-point energy, spin–orbit coupling or a Hubbard U. VASP gives the energies, forces and stresses, and our own optimiser moves the atoms and the cell, with the stress corrected for the finite cutoff."}, "caution": "Some of these results are doubtful; see the notes after them.", "structure": {"cell": {"a": 5.873}, "sites": [["Yb", "4a", 0, 0, 0], ["Se", "4b", 0.5, 0.5, 0.5]], "relaxed_in": "rVV10", "starting_structure": "a measured one from the Crystallography Open Database", "before_relaxation": {"space_group": "Fm-3m", "cell": {"a": 5.867}, "sites": [["Yb", "4a", 0, 0, 0], ["Se", "4b", 0.5, 0.5, 0.5]]}}, "values": {"volume_Å3_per_atom": 25.32, "density_g_per_cm3": 8.26, "formation_energy_eV_per_atom": -1.908, "band_gap_eV": 0.0, "magnetic_order": "none"}, "measured": ["Measured at an unlisted temperature: a = 5.867 Å (Wyckoff, Crystal Structures, volume 1, 1963; COD 9008774). The relaxed volume is 0.3% larger."], "notes_on_the_results": {"notes": ["Relaxed YbSe: space group Fm-3m, 2 atoms in the primitive cell, 25.32 Å³ per atom, 8.26 g/cm³", "Neighbours: Yb has 6 Se at 2.94 Å [YbSe₆ octahedron]. Se has 6 Yb at 2.94 Å.", "Formation energy: −1.908 eV per atom, from fcc Yb (space group Fm-3m) and trigonal Se (space group P3_121).", "Magnetism: no moments. No lower state came from starting with parallel spins.", "Band gap (rVV10): none, as the valence and conduction bands overlap, by at least 0.14 eV. The density of states at the Fermi level, averaged over about 0.1 eV, is 0.57 per eV per atom. But rVV10 puts ytterbium's filled 4f states too high, which often closes a gap. The electrons here nearly fill whole bands, so the real crystal may well be a semiconductor."], "on_the_method": {"caveats": ["The density of states at the Fermi level, averaged over about 0.1 eV, is 0.57 per eV per atom. But rVV10 puts ytterbium's filled 4f states too high, which often closes a gap."]}}, "run_times": {"this_calculation": ["VASP, rVV10 single point, 3 runs (2 atoms, light settings): from 18 s (9×9×9 k-mesh) to 24 s (5×5×5 k-mesh, spin-polarised) on 16 vCPUs, summing to 63 s.", "The learned potential PET-OMat, finite-difference Hessian to precondition DFT's relaxation, 2 runs (2 atoms): 8 to 9 s each on 4 vCPUs (AMD EPYC).", "VASP, rVV10 relaxation, 2 runs (2 atoms): 76 s (13×13×13 k-mesh, 3 steps) and 2.1 min (9×9×9 k-mesh, 5 steps) on 16 vCPUs (AMD EPYC).", "VASP, rVV10 single point with band energies (2 atoms, 1,024 k-points, bands at 96 k-points): 45 s on 16 vCPUs (AMD EPYC).", "Together these used 84 vCPU-minutes."]}}